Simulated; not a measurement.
{"formula": "Ba2Pd3Ga5", "space_group": "Ibam", "property": "electric field gradients and quadrupole couplings", "method": {"name": "r²SCAN", "program": "our DFT code", "known_error": "In our tests on 74 crystals, 83 quadrupole couplings of various elements lay typically 10% from the measured ones, and within 25% four times in five, though small ones can be far off."}, "notes": ["The gradients are for atoms at rest. Vzz is the tensor's principal value of largest size. A coupling is the size of eQVzz/h, for the isotope's tabulated quadrupole moment Q (Stone, IAEA, INDC(NDS)-0833, 2021). A site's number counts its element's sites in the structure's order."], "caution": "Some of these results are doubtful; see the notes after them.", "values": {"sites": {"Ba": {"Vzz_1e21_V_per_m2": 2.4, "asymmetry": 0.39, "isotope": "137Ba", "quadrupole_coupling_size_MHz": 13.7, "highest_NQR_line_MHz": 7.02}, "Pd1": {"Vzz_1e21_V_per_m2": -2.34, "asymmetry": 0.08, "isotope": "105Pd", "quadrupole_coupling_size_MHz": 37.3, "highest_NQR_line_MHz": 11.2}, "Pd2": {"Vzz_1e21_V_per_m2": 7.1, "asymmetry": 1.0, "isotope": "105Pd", "quadrupole_coupling_size_MHz": 113, "highest_NQR_line_MHz": 30.0}, "Ga1": {"Vzz_1e21_V_per_m2": -1.47, "asymmetry": 0.66, "Vzz_axis": "along b", "isotope": "69Ga", "quadrupole_coupling_size_MHz": 6.06, "highest_NQR_line_MHz": 3.24}, "Ga2": {"Vzz_1e21_V_per_m2": 2.85, "asymmetry": 0.48, "Vzz_axis": "at 51° to its shortest bond (to Pd)", "isotope": "69Ga", "quadrupole_coupling_size_MHz": 11.8, "highest_NQR_line_MHz": 6.12}, "Ga3": {"Vzz_1e21_V_per_m2": -2.18, "asymmetry": 0.53, "Vzz_axis": "at 36° to its shortest bond (to Pd)", "isotope": "69Ga", "quadrupole_coupling_size_MHz": 9.0, "highest_NQR_line_MHz": 4.71}}}, "structure": {"cell": {"a": 10.867, "b": 13.011, "c": 6.067}, "sites": [["Ba", "8j", 0.2305, 0.3673, 0], ["Pd", "4a", 0, 0, 0.25], ["Pd", "8j", 0.1023, 0.6357, 0], ["Ga", "4b", 0.5, 0, 0.25], ["Ga", "8g", 0, 0.2212, 0.25], ["Ga", "8j", 0.1435, 0.1048, 0]], "relaxed_in": "r²SCAN", "starting_structure": "a calculated one from the Alexandria database"}, "ground_state": {"method": "r²SCAN", "program": "our DFT code", "energy_above_hull_meV_per_atom": 33, "magnetic_order": "none"}, "notes_on_the_results": {"notes": ["At Ga2, a coarser mesh of k-points changes the gradient by 7%.", "By Löwdin's projections, Ga1's p orbital along the axis of Vzz holds 0.64 electrons, and the two across it 0.65 each on average; Ga2's p orbital along the axis of Vzz holds 0.64 electrons, and the two across it 0.71 each on average; Ga3's p orbital along the axis of Vzz holds 0.73 electrons, and the two across it 0.69 each on average. These counts move charge from anions to cations, so they compare only between sites with like neighbours, and to about 0.03 electron. In our tests an imbalance of under 0.2 electron followed the gradient poorly.", "The gradient at Pd1 and Pd2 is what is left of large parts that cancel. In our repeats of gradients over 0.3 × 10²¹ V/m² that passed our other checks, our DFT code's and VASP's sizes differed by over a quarter at 3 of 36 sites of Pd and 12 of 55 of Pt.", "At Ba, Pd1 and Pd2, a coarser mesh of k-points may change the gradient by up to a quarter, or by 0.04 × 10²¹ V/m² where it is small.", "Where the asymmetry is near 1, Vzz's sign and axis say little."]}, "run_times": {"this_property": ["Our DFT code, r²SCAN single point with electric field gradients, 2 runs (20 atoms): 30 s (540 k-points) and 36 s (256 k-points) on 16 vCPUs.", "Our DFT code, r²SCAN single point (20 atoms, 256 k-points): 50 s on 16 vCPUs (Intel Xeon).", "Together these used 31 vCPU-minutes."]}}